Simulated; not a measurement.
{"formula": "C10H12MnN6O2Se2", "space_group": "P2_1/c", "property": "relaxed structure and formation energy", "method": {"name": "r²SCAN+rVV10", "program": "dft", "known_error": "On molecular and organic crystals with hydrogen in our tests, none with a Hubbard U, it put 14 formation energies 0.1 eV per atom below their measured enthalpies, and made volumes 5% too small, on average. Its competing phases and elements may have used any of our builds. Put on one zero, their energies agreed within 0.13 meV per atom in nine of ten, but about one magnetic run in fifty ended in another state."}, "notes": ["The hull is built from a list of measured and predicted phases of these elements, in the same method. Most of those were relaxed by a learned potential and then loosely by DFT, which in a few left the potential's cell as it was.", "In our tests the cohesive energies of 22 transition metals missed by 0.4 eV per atom on average, and a compound carries its elements' errors in proportion.", "The formation energy leaves out zero-point energy, which matters with so much hydrogen.", "The cohesive energy is relative to free atoms, and not to free molecules.", "An organic compound can lie far above the hull and still keep, since its bonds change only over high barriers.", "The groups are judged by their atoms' distances, and leave out bonds to metals.", "A label such as C1 counts that element's sites, in the structure's order.", "Our list of phases has no other structure of this formula, so none was compared.", "Without a U, the gap in r²SCAN+rVV10 of a compound with moments on an open d shell can be several times too narrow.", "r²SCAN+rVV10 can choose the wrong magnetic order, or give one to a crystal that really has none."], "caution": "Some of these results are doubtful; see the notes after them.", "structure": {"cell": {"a": 9.109, "b": 9.346, "c": 10.525, "beta": 116.86}, "sites": [["Mn", "2a", 0, 0, 0], ["C", "4e", 0.0825, 0.1809, 0.4414], ["C", "4e", 0.2299, 0.2349, 0.6765], ["C", "4e", 0.253, 0.0088, 0.5869], ["C", "4e", 0.2945, 0.6482, 0.4414], ["C", "4e", 0.2989, 0.0995, 0.7027], ["O", "4e", 0.1406, 0.562, 0.7192], ["N", "4e", 0.1205, 0.2239, 0.0458], ["N", "4e", 0.1446, 0.0498, 0.456], ["N", "4e", 0.1872, 0.5912, 0.4542], ["H", "4e", -0.0058, 0.2142, 0.3353], ["H", "4e", 0.13, 0.5283, 0.8048], ["H", "4e", 0.2438, 0.6157, 0.7572], ["H", "4e", 0.2635, 0.1864, 0.2608], ["H", "4e", 0.3041, 0.598, 0.0978], ["H", "4e", 0.3868, 0.0671, 0.8087], ["Se", "4e", 0.4554, 0.7336, 0.4178]], "relaxed_in": "r²SCAN+rVV10", "before_relaxation": {"source": "a measured one from the Crystallography Open Database", "space_group": "P2_1/c", "cell": {"a": 9.24, "b": 9.601, "c": 10.975, "beta": 120.06}, "sites": [["Mn", "2a", 0, 0, 0], ["C", "4e", 0.0856, 0.1901, 0.4381], ["C", "4e", 0.2333, 0.2336, 0.6731], ["C", "4e", 0.254, 0.0183, 0.5807], ["C", "4e", 0.291, 0.6456, 0.4461], ["C", "4e", 0.3008, 0.1023, 0.6969], ["O", "4e", 0.1475, 0.551, 0.7207], ["N", "4e", 0.123, 0.2201, 0.0432], ["N", "4e", 0.1467, 0.0623, 0.4503], ["N", "4e", 0.1892, 0.5936, 0.462], ["H", "4e", 0.0076, 0.2208, 0.3456], ["H", "4e", 0.1314, 0.527, 0.7866], ["H", "4e", 0.239, 0.5939, 0.7608], ["H", "4e", 0.2655, 0.206, 0.2511], ["H", "4e", 0.2991, 0.5729, 0.0938], ["H", "4e", 0.3766, 0.0705, 0.7894], ["Se", "4e", 0.4481, 0.727, 0.4192]]}}, "values": {"formation_energy_eV_per_atom": -0.175, "energy_above_hull_meV_per_atom": 227, "cohesive_energy_eV_per_atom": 4.67, "band_gap_eV": 1.66, "gap_is_direct": true, "least_direct_gap_eV": 1.66, "density_g_per_cm3": 1.92, "volume_Å3_per_atom": 12.11, "magnetic_order": "antiferromagnetic", "kind_of_order_is_decided_in_this_method": false, "net_moment_μB_per_formula_unit": 0.0, "covalent_groups_of_non_metals_per_formula_unit": {"C4H4N2": 2, "CNSe": 2, "H2O": 2}, "dimensions_of_bonding": 0, "is_polar": false, "nearest_neighbours_Å": {"O–H": 0.98, "C–H": 1.08, "C–N": 1.17, "C–Se": 1.78, "Mn–N": 2.15}, "neighbours": {"Mn": "4 N (2 at 2.15 and 2 at 2.31 Å) and 2 O at 2.15 Å [MnN₄O₂ octahedron, angles 87 to 93°]", "C1": "1 H at 1.09 Å and 2 N at 1.33 Å (N–C–N 126°)", "C2 and C3": "1 H at 1.08 to 1.09 Å, 1 N at 1.34 Å and 1 C at 1.38 Å (N–C–C 121 to 122°)", "C4": "1 N at 1.17 Å and 1 Se at 1.78 Å (N–C–Se 179°)", "C5": "1 H at 1.08 Å and 2 C at 1.38 Å (C–C–C 117°)", "O": "2 H at 0.98 and 1.00 Å (105° apart) and 1 Mn at 2.15 Å", "N1": "2 C at 1.33 and 1.34 Å (117° apart) and 1 Mn at 2.31 Å", "N2": "2 C at 1.33 and 1.34 Å (117° apart)", "N3": "1 C at 1.17 Å and 1 Mn at 2.15 Å (C–N–Mn 173°)", "H1, H4, H5 and H6": "1 C at 1.08 to 1.09 Å", "H2": "1 O at 1.00 Å, facing 1 N at 1.70 Å (O–H···N 169°)", "H3": "1 O at 0.98 Å, facing 1 Se at 2.37 Å (O–H···Se 157°)", "Se": "1 C at 1.78 Å"}, "lowest_mixture_of_other_formulas": [{"formula": "NH4CH2O2N", "space_group": "Ibam", "share_of_atoms": 0.333, "formation_energy_eV_per_atom": -0.731, "structure_is_from": "the Materials Project"}, {"formula": "C3H6N6", "space_group": "P2_1/c", "share_of_atoms": 0.227, "formation_energy_eV_per_atom": -0.23}, {"formula": "C", "share_of_atoms": 0.227}, {"formula": "NH3", "space_group": "P2_13", "share_of_atoms": 0.121, "formation_energy_eV_per_atom": -0.365, "structure_is_from": "the Materials Project"}, {"formula": "MnSe2", "space_group": "P-3m1", "share_of_atoms": 0.091, "formation_energy_eV_per_atom": -0.685, "structure_is_by_analogy": true}], "energy_above_that_mixture_meV_per_atom": 227}, "measured": ["Measured at 170 K: a = 9.240 Å, b = 9.601 Å, c = 10.975 Å and β = 120.06° (Wriedt et al., Acta Crystallographica E, 2010; COD 2226801). The relaxed volume is 5.1% smaller. In the measured cell, the relaxed fractional coordinates put every atom but H within 0.15 Å of its measured place, and every H within 0.25 Å. A measured place of H is often rough, above all where it was found with X-rays, which hardly see H and put it too near the atom that it is bonded to."], "notes_on_the_results": {"notes": ["DFT reaches this structure both by itself and after a learned potential has taken the relaxation's first steps. No distortion of lower symmetry was looked for, except any that an order of spins or orbitals brings, so the crystal may be unstable against one.", "Its volume ends 5% smaller than in the measured structure from which it began. The calculation leaves out thermal and zero-point expansion.", "The strongest bonds, judged by their lengths, form separate MnC₁₀O₂N₆H₁₂Se₂ groups, and the shortest contact between those is N–H at 1.70 Å. Between atoms other than H it is O–N at 2.69 Å.", "The formation energy is relative to antiferromagnetic δ-Mn (lower in r²SCAN+rVV10 than its usual form), graphite, O₂ molecules, N₂ molecules, H₂ molecules and trigonal Se.", "The MnSe₂ in the mixture lies 50 meV per atom below a measured form, which is in space group Pa-3 (COD 1010097).", "The magnetic order is undecided, since the lowest states are too close to rank with confidence. The spins lie 7.0 Å or more apart and hardly couple, so they would be paramagnetic at all but the lowest temperatures.", "The band gap is direct, at the zone-boundary point k = (0.5, 0.5, 0). The valence bands are as high at the zone-boundary point k = (0, 0.5, 0.5), to within 0.01 eV. The conduction bands are as low at the zone-boundary point k = (0.5, 0.5, −0.5), to within 0.01 eV. Here k is in the reciprocal axes of the conventional cell."]}, "run_times": {"relaxation_and_ground_state": ["The learned potential PET-OMat, first guess at the structure, which DFT may not use (66 atoms): 30 s on 4 vCPUs (AMD EPYC).", "r²SCAN+rVV10 single point, 11 runs (spin-polarised): from 8 s (66 atoms, 12 k-points, light settings) to 74 s (132 atoms, 9 k-points, light settings) on 16 vCPUs, summing to 4.4 min.", "r²SCAN+rVV10 relaxation, 5 runs (66 atoms, spin-polarised): from 14 s (16 k-points, 2 steps) to 2.7 min (12 k-points, 16 steps) on 16 vCPUs, summing to 6.3 min.", "r²SCAN+rVV10 single point with band energies, 2 runs (66 atoms, 48 k-points, spin-polarised): 57 s (bands at 52 k-points) and 72 s (bands at 83 k-points) on 16 vCPUs (AMD EPYC).", "Together these used 3.5 vCPU-hours."]}}